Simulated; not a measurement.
{"formula": "C20H14SSe", "space_group": "P-1", "property": "orbital make-up of the electronic states", "method": {"name": "r²SCAN+rVV10, with Löwdin's projections of the states", "program": "our DFT code", "known_error": "In our tests on 61 crystals, our DFT code and VASP agreed within 0.05 eV on a centre and 1 point on a share nine times in ten, but another choice of orbitals often changes a share by 10 to 60% of itself, and typically moves a centre by 0.1 eV, or by 0.3 for an early metal's d and 0.7 for a metal's p."}, "notes": ["Our DFT code projects the states on free atoms' orbitals, made orthogonal by Löwdin's method, and our own script averages over energy, so counts and shares are approximate.", "A shell's centre is the mean energy of the middle 80% of its filled states, over all its element's atoms, and its marks are the means around their 10% and 90% points. Its count includes its share of the bonds, so a formally empty shell has one too.", "Energies are from the valence-band top, and states are counted down to −12 eV, or −17 for C 2p, Se 4p and S 3p. A shell may have gaps between its marks, so its centre is a mean and needn't be a level. Weight in a distant band can pull a mark far out, and the centre too.", "The shares of the highest filled and the lowest empty state are means over any states that are degenerate with them. Those within 0.3 eV can differ, since a flatter band nearby can outweigh that state.", "The rest of the states lies in shells that aren't named, such as most elements' outer s, or in no orbital, as between the atoms.", "These states are calculated without spin–orbit coupling, which would split Se 4p.", "The remaining notes are on the crystal's structure and ground state.", "In a crystal of molecules, the gap in r²SCAN+rVV10 was typically 35 to 45% narrower than by G₀W₀ in our tests."], "values": {"filled_shells": {"C 2p": {"electrons_per_atom": 3.1, "centre_eV": null, "lower_mark_eV": null, "upper_mark_eV": -0.8}, "H 1s": {"electrons_per_atom": 0.7, "centre_eV": -5.68, "lower_mark_eV": -9.9, "upper_mark_eV": -2.9}, "Se 4p": {"electrons_per_atom": 4.0, "centre_eV": -2.1, "lower_mark_eV": -7.0, "upper_mark_eV": -0.1}, "S 3p": {"electrons_per_atom": 4.3, "centre_eV": -2.61, "lower_mark_eV": -6.3, "upper_mark_eV": -0.3}}, "shares_within_0.3_eV_of_the_valence_band_top_percent": {"C 2p": 56, "Se 4p": 32, "S 3p": 9, "H 1s": 1, "the rest": 2}, "shares_within_0.3_eV_of_the_conduction_band_bottom_percent": {"C 2p": 34, "Se 4p": 26, "S 3p": 25, "H 1s": 1, "the rest": 14}, "shares_of_the_highest_filled_state_percent": {"C 2p": 98, "S 3p": 1, "Se 4p": 1, "the rest": 1}, "shares_of_the_lowest_empty_state_percent": {"S 3p": 37, "Se 4p": 37, "C 2p": 6, "H 1s": 2, "the rest": 17}}, "structure": {"cell": {"a": 8.069, "b": 8.05, "c": 12.824, "alpha": 82.1, "beta": 73.32, "gamma": 67.46}, "sites": [["C", "2i", 0.0183, 0.38, 0.2777], ["C", "2i", 0.0219, 0.2851, 0.707], ["C", "2i", 0.0216, 0.7662, 0.9863], ["C", "2i", 0.0514, 0.3166, 0.1635], ["C", "2i", 0.0595, 0.8449, 0.2683], ["C", "2i", 0.0815, 0.5409, 0.2585], ["C", "2i", 0.0773, 0.7034, 0.881], ["C", "2i", 0.1246, 0.1307, 0.424], ["C", "2i", 0.1621, 0.1896, 0.9544], ["C", "2i", 0.1598, 0.229, 0.3284], ["C", "2i", 0.236, 0.2746, 0.1026], ["C", "2i", 0.2443, 0.8008, 0.2104], ["C", "2i", 0.2662, 0.498, 0.1975], ["C", "2i", 0.2717, -0.0045, 0.4568], ["C", "2i", 0.2921, 0.209, -0.0011], ["C", "2i", 0.3431, 0.1914, 0.2662], ["C", "2i", 0.3484, 0.6261, 0.1744], ["C", "2i", 0.3595, 0.3048, 0.1621], ["C", "2i", 0.4529, 0.9596, 0.3951], ["C", "2i", 0.4897, 0.0592, 0.2996], ["H", "2i", -0.0157, 0.158, 0.4734], ["H", "2i", 0.0214, 0.0187, 0.7048], ["H", "2i", 0.1212, 0.7816, 1.022], ["H", "2i", 0.1653, 0.2502, 0.6609], ["H", "2i", 0.2038, 0.1418, 0.8727], ["H", "2i", 0.2211, 0.6709, 0.8351], ["H", "2i", 0.2488, 0.6377, 0.4288], ["H", "2i", 0.246, 0.9183, 0.532], ["H", "2i", 0.3063, 0.9028, 0.1937], ["H", "2i", 0.4362, 0.1722, 0.9532], ["H", "2i", 0.3688, 0.9654, 0.7483], ["H", "2i", 0.4926, 0.5899, 0.1284], ["H", "2i", 0.4356, 0.1445, 0.5767], ["H", "2i", 0.5024, 0.273, 0.1131], ["Se", "2i", 0.2465, 0.5688, 0.6448], ["S", "2i", 0.2668, 0.4802, 0.4857]], "relaxed_in": "r²SCAN+rVV10", "starting_structure": "a measured one from the Crystallography Open Database"}, "ground_state": {"method": "r²SCAN+rVV10", "program": "our DFT code", "energy_above_hull_meV_per_atom": 175, "magnetic_order": "none"}, "notes_on_the_results": {"notes": ["Part of C 2p lies far down, among the s bands, which pull its lower mark down to −11.7 eV, and can pull its centre too, which comes out at −5.08 eV, so neither is given as a value.", "The remaining notes are on the crystal's structure and ground state.", "Its volume ends 6% smaller than in the measured structure from which it began. The calculation leaves out thermal and zero-point expansion."]}, "run_times": {"this_property": ["Our DFT code, r²SCAN+rVV10 single point with density of states (72 atoms, 48 k-points, 320-point k-mesh for the density of states): 2.2 min on 16 vCPUs (AMD EPYC)."]}}